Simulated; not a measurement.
{"formula": "RbAgMnCl5", "space_group": "C2/c", "property": "orbital make-up of the electronic states", "method": {"name": "r²SCAN+U+rVV10 (U = 1.7 eV on Mn), with Löwdin's projections of the states", "program": "our DFT code", "known_error": "In our tests on eleven compounds of Cr to Ni, VASP's U, which acts on other orbitals than our DFT code's, gave the d states 1 to 9 points more of the valence edge, in one made the lowest empty state another band's, and moved the d states' centre up by up to 0.4 eV and the anion's p down by up to 0.6 in the five where those were compared, while another choice of orbitals often changes a share by 10 to 60% of itself."}, "notes": ["Our DFT code projects the states on free atoms' orbitals, made orthogonal by Löwdin's method, and our own script averages over energy, so counts and shares are approximate.", "The remaining notes are on the crystal's structure and ground state.", "In our tests on five chlorides and bromides, the gap in r²SCAN with a U was up to 1.5 eV too narrow.", "r²SCAN+U+rVV10 can choose the wrong magnetic order, or give one to a crystal that really has none."], "caution": "The crystal's structure or ground state is in some doubt; see the notes after the results.", "values": {"filled_shells": null, "shares_of_the_band_edges_percent": null}, "structure": {"cell": {"a": 9.016, "b": 11.623, "c": 9.026, "beta": 110.5}, "sites": [["Rb", "4e", 0, 0.3571, 0.25], ["Ag", "4a", 0, 0, 0], ["Mn", "4e", 0, 0.7, 0.25], ["Cl", "4e", 0, 0.0709, 0.25], ["Cl", "8f", 0.1228, 0.1907, 0.6022], ["Cl", "8f", 0.1778, 0.4125, 0.95]], "relaxed_in": "r²SCAN+U+rVV10 (U = 1.7 eV on Mn)", "starting_structure": "a calculated one from the Alexandria database"}, "ground_state": {"method": "r²SCAN+U+rVV10", "program": "our DFT code", "energy_above_hull_meV_per_atom": 77, "magnetic_order": "antiferromagnetic"}, "notes_on_the_results": {"notes": ["A run for this analysis departs from the ground state's: a moment differs by 0.17 μB. So one of the two isn't converged, or they are in different states. For that reason its figures, which follow, don't count as the crystal's values. Filled states per atom, of the shells that this analysis covers, with their centre, and in brackets their mean energies around the 10% and the 90% mark: Rb 4p, 6.0 electrons at −9.05 eV (−9.09 to −9.01); Ag 4d, 9.5 electrons at −3.17 eV (−4.74 to −1.15); Mn 3d, 5.2 electrons at −2.67 eV (−3.94 to −0.55); Cl 3p, 5.6 electrons at −2.16 eV (−4.18 to −0.72). Energies are from the valence-band top, and states are counted down to −12 eV, or −17 for Rb 4p and Cl 3p. A shell may have gaps between its marks, and a little weight in a distant band can pull either one far out. The highest energy at which Rb 4p holds most of the states is −9.00 eV, and the next band begins 3.15 eV above that. The U lowers the filled states of the shell that it acts on and raises the empty ones, so these figures depend on its size.", "A run for this analysis departs from the ground state's: a moment differs by 0.17 μB. So one of the two isn't converged, or they are in different states. For that reason its figures, which follow, don't count as the crystal's values. States within 0.3 eV of the valence-band top: 63% Cl 3p, 18% Ag 4d and 16% Mn 3d. The highest filled state itself is 60% Cl 3p, 31% Ag 4d, 5% Mn 3d and 3% in other orbitals. States within 0.3 eV of the conduction-band bottom: 62% Cl 3p, 31% Ag 4d, 4% Mn 3d and 3% in other orbitals. The lowest empty state itself is 62% Cl 3p, 27% Ag 4d and 8% Mn 3d. The analysis covers only Ag 4d, Mn 3d and Cl 3p, so any other shell, such as the s of Rb, Ag and Mn, counts among the other orbitals, however large its part. The U lowers the filled states of the shell that it acts on and raises the empty ones, so these figures depend on its size.", "The remaining notes are on the crystal's structure and ground state.", "The crystal's relaxation moved far from the starting structure.", "The electrons with a U may settle in several states, and this is the lowest that a search found in this cell."]}, "run_times": {"this_property": ["Our DFT code, r²SCAN+U+rVV10 single point with density of states, 2 runs (16 atoms, 448-point k-mesh for the density of states, spin-polarised): 11 min (180 k-points) and 13 min (100 k-points) on 16 vCPUs (Intel Xeon)."]}}